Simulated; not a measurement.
{"property": "formation energy and charge levels of a defect in a 2D semiconductor or insulator", "host": "monolayer MoS₂ (2H)", "formula": "MoS2", "defect": "Cu on a site of S", "symbol": "Cu_S", "series": ["Atoms on a site of S, in monolayer MoS₂, with what is put in changing", "Monolayers with Cu on the site of an anion, with the host changing"], "method": "Plane-wave PAW DFT in our DFT code, on a free-standing monolayer that repeats only in its plane, with no symmetry and no vibrations. r²SCAN+rVV10 made 65 rough relaxations in a cell of 48 sites at one k-point, from different sites, remade bonds, random moves and net spins, and from the lowest neutral shapes among 120 relaxations in the learned potential PET-MAD and in another. r²SCAN+rVV10 relaxed the lowest few at each charge in the main cell of 108 sites at Γ, and HSE06, which has no dispersion here, relaxed the lowest few of those, and each charge's shape at the next. r²SCAN+rVV10 also tried HSE06's lowest. rev-vdW-DF2 relaxed only r²SCAN+rVV10's lowest, or failing that HSE06's. Each of these three functionals has its own lattice, which is held. Forces were brought under 0.025 eV/Å. The charges from −2 to +2 were tried. The screened hybrid is a single point on HSE06's structure. It is r²SCAN with a share of exact exchange that follows the sheet's calculated screening, from 6% at short range to 100% at long range. Spin–orbit coupling is only in the values that name it, which are single points with any moment along the normal. Each listed charge's lowest state in the main cell was tested by our DFT code's search for lower electronic states. A charged cell is corrected to a lone defect by our own form of the dielectric-slab correction (after Komsa and others, Phys. Rev. X 4, 031044), with r²SCAN+rVV10's static polarisabilities and the far atoms' potentials.", "lab_check_and_known_error": "This kind missed its lab check for levels, sites and ionisation energies, and passed it for the type of doping. The levels were measured by tunnelling in Mo and W dichalcogenides on substrates, while these sheets are free, and are themselves uncertain by 0.1 to 0.35 eV. With spin–orbit shifts added, HSE06's one-electron levels missed 21 measured depths by 0.30 eV on average (14% of the gap, against a mark of 10%), mostly by being shallower, and ordered 87% of clearly different pairs rightly. Its charge transition levels missed 12 by 0.29 eV (15%), the screened hybrid's by 0.27 (14%), and both ordered only 55% rightly. HSE06 had the measured type of doping in 24 of 26 cases, and the site, shape or spin in 10 of 14, some of them measured on thicker crystals, and two hosts' ionisation energies missed by 3% on average. Before doubtful measurements were set aside those were 25 of 29, 10 of 15 and, for three hosts, 6%. No formation energy was checked against a measurement. In r²SCAN+rVV10, and mostly in Mo and W dichalcogenides, a cell about twice as large moved formation energies and levels by 0.02 eV on average (under 1% of the mean energy or gap), though a shallow carrier's can move by 0.2. In that functional VASP repeated 49 formation energies to 0.02 eV on average (0.7% of their mean size), and 99 levels to under 0.01 eV (0.3% of the gap). In 59 cases from across this kind, a search with three times the starts found an HSE06 state that was over 0.1 eV lower (4% of a typical gap) at 10 of 195 charges, by up to 0.85 eV, though at none in a Mo or W dichalcogenide.", "definitions": "A defect counts as named while its guests stay near their sites and no other atom leaves its own by most of a bond. Other defects of the same atoms, such as swaps, weren't searched in full. Charge transition levels are thermodynamic, between the lowest shapes and spins found at each charge, and include the weakly screened energy of charging a sheet in vacuum. Of the band gaps, only the screened hybrid's and G₀W₀'s have that energy too, so a level just beyond another method's edge (a negative depth) can be inside a free sheet's gap. The screened hybrid's depths can be a few tenths of an eV too large, as its gap is mostly wider than G₀W₀'s and lacks spin–orbit coupling. A substrate or a dielectric would narrow the gap, and make donors and acceptors shallower. A carrier spreads over the cell if its mean weight on the outer half of the atoms is over 60% of that on all. A charge that is only such a carrier isn't counted, and a method that doesn't hold a charge has no value for its levels. A defect that is positive at mid-gap acts as a donor, and one that is negative as an acceptor, while a neutral one may still be a deep trap. There two charges are given where a level lies within 0.1 eV, and a neutral defect's spread carrier counts as given up. The screening length is 2π times the in-plane polarisability. One-electron levels are Kohn–Sham eigenvalues above that method's valence band, aligned by the far atoms with no charge correction. They're among the ten bands on either side of the last filled one, less those that spread over the cell. Without spin or spin–orbit coupling each holds two electrons. HSE06's solid reservoirs have r²SCAN+rVV10's cells, which are scaled to its own minimum unless they hold layers, chains or molecules. In a limit that is rich in one of the host's elements, the monolayer sets the other's, and no further compound is considered. A method in which the monolayer is unstable against its elements has no such limits. Heights count from the bent sheet, and nearest atoms are in Å from the defect's middle, with z along the normal. Moments are Hirshfeld's. A small v is a vacancy.", "notes": ["At the charge +2, r²SCAN+rVV10 didn't hold a further hole at the defect.", "In r²SCAN+rVV10 the level to the charge -2 lies well inside the conduction band, and isn't listed."], "host_values": {"lattice_constants_Å": {"HSE06": [3.15], "r²SCAN+rVV10": [3.172], "rev-vdW-DF2": [3.17]}, "bonds_in_HSE06_Å": {"Mo–S": [2.39]}, "band_gap_eV": {"HSE06": 2.22, "screened hybrid": 2.75, "r²SCAN+rVV10": 1.77, "rev-vdW-DF2": 1.73, "r²SCAN+rVV10 with spin–orbit coupling": 1.73, "G₀W₀ from r²SCAN, on HSE06's structure": 2.49}, "valence_band_from_the_vacuum_eV": {"HSE06": -6.38, "screened hybrid": -6.66, "r²SCAN+rVV10": -6.16, "rev-vdW-DF2": -6.16, "r²SCAN+rVV10 with spin–orbit coupling": -6.12}, "static_screening_length_in_r²SCAN+rVV10_Å": 42.2, "formation_energy_eV_per_formula_unit": {"HSE06": -2.92, "r²SCAN+rVV10": -2.78, "rev-vdW-DF2": -2.68}}, "formation_energy_when_neutral_eV": {"from fcc Cu and α-S": {"HSE06": 3.38, "r²SCAN+rVV10": 3.8, "rev-vdW-DF2": 3.56}, "on the two limits": "They are lower bounds, since a guest's own compounds with the host's elements may form first, which can raise them by several eV.", "Mo-rich, with Cu from fcc Cu": {"HSE06": 1.92, "r²SCAN+rVV10": 2.41, "rev-vdW-DF2": 2.22}, "S-rich, with Cu from fcc Cu": {"HSE06": 3.38, "r²SCAN+rVV10": 3.8, "rev-vdW-DF2": 3.56}}, "charge_with_the_Fermi_level_at_mid_gap": {"HSE06": "0", "screened hybrid": "0", "r²SCAN+rVV10": "0", "rev-vdW-DF2": "0"}, "charges_stable_within_the_gap": {"HSE06": [1, 0, -1], "screened hybrid": [1, 0, -1]}, "charge_transition_levels": [{"transition": "(+1/0)", "from_the_vacuum_eV": {"HSE06": -5.62, "screened hybrid": -5.62, "r²SCAN+rVV10": -5.63, "rev-vdW-DF2": -5.61, "r²SCAN+rVV10 with spin–orbit coupling": -5.63}, "above_the_valence_band_eV": {"HSE06": 0.75, "screened hybrid": 1.04, "r²SCAN+rVV10": 0.53, "rev-vdW-DF2": 0.55, "r²SCAN+rVV10 with spin–orbit coupling": 0.5}, "below_the_conduction_band_eV": {"HSE06": 1.47, "screened hybrid": 1.71, "r²SCAN+rVV10": 1.24, "rev-vdW-DF2": 1.18, "r²SCAN+rVV10 with spin–orbit coupling": 1.23}}, {"transition": "(0/-1)", "from_the_vacuum_eV": {"HSE06": -4.67, "screened hybrid": -4.64, "r²SCAN+rVV10": -4.66, "rev-vdW-DF2": -4.63, "r²SCAN+rVV10 with spin–orbit coupling": -4.66}, "above_the_valence_band_eV": {"HSE06": 1.7, "screened hybrid": 2.02, "r²SCAN+rVV10": 1.5, "rev-vdW-DF2": 1.53, "r²SCAN+rVV10 with spin–orbit coupling": 1.47}, "below_the_conduction_band_eV": {"HSE06": 0.52, "screened hybrid": 0.73, "r²SCAN+rVV10": 0.27, "rev-vdW-DF2": 0.19, "r²SCAN+rVV10 with spin–orbit coupling": 0.26}}], "agreement_of_the_methods": "HSE06, r²SCAN+rVV10 and rev-vdW-DF2 agree on the sign of the formation energy from the elements, and span 0.42 eV, or 11% of the largest. HSE06, screened hybrid, r²SCAN+rVV10 and rev-vdW-DF2 agree on its charge at mid-gap. From the vacuum, the 4 functionals' (+1/0) levels span 0.02 eV, or 1% of HSE06's gap. From the vacuum, the 4 functionals' (0/-1) levels span 0.04 eV, or 2% of HSE06's gap.", "states": [{"charge": 1, "method": "HSE06", "net_spin_μB": 0, "structure": "One Cu lies 0.38 Å outwards from a site of S, with 3 Mo at 2.66 Å.", "Bader_charges_e": ["Cu +0.18"], "one_electron_levels_in_the_gap_eV": {"HSE06": ["1.44 (×2): empty, 63% on Mo, 27% on S, 10% on Cu"], "r²SCAN+rVV10 with spin–orbit coupling": ["0.91 (×4): empty"]}, "charge_correction_eV": 0.81, "nearest_atoms": ["Cu 0.00 0.00 1.89", "Mo -0.01 -1.80 -0.08", "Mo -1.56 0.90 -0.08", "Mo 1.55 0.90 -0.08", "S 3.08 -0.01 1.51", "S 1.53 2.67 1.50", "S -3.09 0.00 1.50", "S -1.54 2.67 1.50", "S 1.54 -2.67 1.51", "S -1.55 -2.67 1.51", "S -0.01 0.00 -1.62"]}, {"charge": 0, "method": "HSE06", "net_spin_μB": 1, "structure": "One Cu lies 0.32 Å outwards and 0.08 Å sideways from a site of S, with 3 Mo at 2.64 Å.", "largest_moments_μB": ["Mo 0.45", "Mo 0.40", "Cu 0.08", "Mo -0.06"], "Bader_charges_e": ["Cu +0.16"], "one_electron_levels_in_the_gap_eV": {"HSE06": ["0.77: up, filled, 62% on Mo, 28% on S, 10% on Cu", "1.69: up, empty, 64% on Mo, 25% on S, 11% on Cu", "1.82: down, empty, 64% on Mo, 26% on S, 10% on Cu", "1.94: down, empty, 62% on Mo, 28% on S, 10% on Cu"], "r²SCAN+rVV10 with spin–orbit coupling": ["0.80: filled", "1.16: empty", "1.27: empty", "1.36: empty"]}, "nearest_atoms": ["Cu 0.00 0.00 1.81", "Mo 0.01 -1.85 -0.07", "Mo 1.61 0.80 -0.11", "Mo -1.61 0.81 -0.13", "S 1.55 2.58 1.49", "S -1.55 2.58 1.48", "S -1.55 -2.72 1.51", "S 1.56 -2.73 1.51", "S 3.11 -0.09 1.50", "S -3.11 -0.08 1.50", "S 0.00 -0.06 -1.63"]}, {"charge": -1, "method": "HSE06", "net_spin_μB": 2, "structure": "One Cu lies 0.25 Å outwards from a site of S, with 3 Mo at 2.62 Å.", "largest_moments_μB": ["Mo 0.56", "Mo 0.56", "Mo 0.56", "Cu 0.18", "Mo -0.07", "Mo -0.07", "Mo -0.07"], "Bader_charges_e": ["Cu +0.13"], "one_electron_levels_in_the_gap_eV": {"HSE06": ["0.99 (×2): up, filled, 62% on Mo, 26% on S, 12% on Cu", "0.08: down, filled, 58% on Mo, 40% on S"], "r²SCAN+rVV10 with spin–orbit coupling": ["0.02: filled", "0.11: filled", "1.06 (×2): filled", "1.69 (×2): empty"]}, "charge_correction_eV": 0.72, "nearest_atoms": ["Cu 0.00 0.00 1.74", "Mo -1.60 0.92 -0.12", "Mo -0.01 -1.84 -0.12", "Mo 1.59 0.93 -0.12", "S 1.54 -2.67 1.49", "S 1.54 2.68 1.49", "S -3.10 0.00 1.49", "S -1.55 2.68 1.49", "S 3.08 0.00 1.49", "S -1.55 -2.68 1.49", "S -0.01 0.00 -1.62"], "next_states_found": [{"higher_by_eV": {"HSE06": 0.17}, "net_spin_μB": 0, "structure": "One Cu lies 0.25 Å outwards from a site of S, with 3 Mo at 2.58 and 2.63 (×2) Å. Its moments are opposed (a broken-symmetry state), so this isn't a true gap between multiplets."}, {"higher_by_eV": {"HSE06": 0.3}, "net_spin_μB": 0, "structure": "One Cu lies 0.26 Å outwards and 0.10 Å sideways from a site of S, with 3 Mo at 2.61 Å."}]}], "run_times": ["r²SCAN+rVV10 single point in our DFT code (48 atoms): 16 s on 4 vCPUs (AMD EPYC).", "r²SCAN+rVV10 rough relaxations of the search, up to eight in turn, in our DFT code, 15 runs (48 atoms): 45 to 1,590 s each on 4 vCPUs (AMD EPYC, Intel Xeon).", "relaxations with a learned potential, and not DFT (48 atoms): 5 s on one shared H100.", "relaxations with the learned potential PET-MAD, and not DFT (48 atoms): 104 s on 16 vCPUs (AMD EPYC).", "r²SCAN+rVV10 single point in our DFT code, 5 runs (108 atoms): 25 to 111 s each on 16 vCPUs (AMD EPYC, Intel Xeon).", "r²SCAN+rVV10 relaxation in our DFT code, 7 runs (108 atoms): 80 to 325 s each on 16 vCPUs (AMD EPYC, AMD EPYC 9755, Intel Xeon).", "HSE06 single point in our DFT code (108 atoms): 13 s on one H200.", "HSE06 relaxation in our DFT code, 5 runs (108 atoms): 10 to 34 s each on one H200.", "HSE06 search for a lower electronic state in our DFT code, 3 runs (108 atoms): 27 to 33 s each on one H200.", "r²SCAN+rVV10 search for a lower electronic state in our DFT code, 4 runs (108 atoms): 143 to 725 s each on 16 vCPUs (AMD EPYC, Intel Xeon).", "screened hybrid single point in our DFT code (108 atoms): 22 s on one H200.", "screened hybrid single point with a search for a lower electronic state in our DFT code, 3 runs (108 atoms): 30 to 72 s each on one H200.", "rev-vdW-DF2 single point in our DFT code (108 atoms): 21 s on 16 vCPUs (AMD EPYC).", "rev-vdW-DF2 relaxation with a search for a lower electronic state in our DFT code, 3 runs (108 atoms): 93 to 301 s each on 16 vCPUs (Intel Xeon).", "r²SCAN+rVV10 spin–orbit single point in our DFT code (108 atoms): 10 s on one H200.", "r²SCAN+rVV10 spin–orbit single point with a search for a lower electronic state in our DFT code, 3 runs (108 atoms): 14 to 31 s each on one H200."]}